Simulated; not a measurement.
{"formula": "CaNi2SiP", "space_group": "I4mm", "property": "Bader charges", "method": {"name": "r²SCAN, with Bader's analysis of the density", "program": "our DFT code", "known_error": "In our tests on over 100 crystals, our DFT code's and VASP's mean charges of an element differed by 0.01 e in the median, and by about 0.3 e at most, in perchlorates, where our DFT code's match a calculation with all the electrons."}, "notes": ["A Bader charge is not an oxidation state: in a salt it's usually smaller, and in an alloy it also counts how the atoms share the space.", "Our own script averages the atoms' charges, and gives any maximum of the density on a bond between two like atoms of a non-metal or metalloid to those atoms.", "Electrons between the atoms, as in an electride, count as an atom's unless the density has a maximum there."], "values": {"mean_charges_e": {"Ca": 1.37, "Ni": -0.25, "Si": 0.17, "P": -1.04}, "mean_basin_volumes_Å3": {"Ca": 12.1, "Ni": 13.3, "Si": 15.1, "P": 19.0}}, "structure": {"cell": {"a": 3.922, "c": 9.458}, "sites": [["Ca", "2a", 0, 0, 0], ["Ni", "4b", 0, 0.5, 0.2458], ["Si", "2a", 0, 0, 0.3708], ["P", "2a", 0, 0, 0.6242]], "relaxed_in": "r²SCAN", "starting_structure": "a calculated one from the Open Quantum Materials Database"}, "ground_state": {"method": "r²SCAN", "program": "our DFT code", "energy_above_hull_meV_per_atom": 25, "magnetic_order": "none"}, "run_times": {"this_property": ["Our DFT code, r²SCAN single point with Bader charges (5 atoms, 1,200 k-points): 20 s on 4 vCPUs (AMD EPYC)."]}}